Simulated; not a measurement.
{"formula": "Sb2S3", "space_group": "C2/m", "property": "point defect", "of": {"defect": "O on S's site", "site": ["S", "4i", 0.2925, 0, 0.3682]}, "method": {"name": "HSE06 supercell at one k-point, with the atoms held where r²SCAN+rVV10 left them after a search in PBEsol, and corrected for its size", "program": "VASP 6.6.1, with our DFT code for the band gap and the permittivities, and pydefect 0.10.1 for the correction"}, "notes": ["Charges from +2 to −2 were calculated, in a supercell of 50 atoms whose images lie 11.2 Å apart. There, at one mean-value k-point, away from Γ, VASP relaxed 20 defect structures with PBEsol, and then, with r²SCAN+rVV10, the best at each charge that the defect held. A relaxation stops, often at its first step in the second functional, once it is predicted to gain under 4 meV more in the first or 8 meV in the second, and that gain is counted. One that runs out of steps may have up to 50 meV left. The size correction (after Kumagai and Oba) uses a static permittivity of 9 to 70 by axis. Of three sites it is on the one that is lowest at a charge of 0, by 0.05 and 0.07 eV in PBEsol. Its other charges were started only there, and on another site its levels may differ.", "An electron that might trap itself beside it wasn't sought. Only the nearest neighbours are listed, so longer bonds may be left out.", "The remaining notes are on the crystal's structure and ground state.", "The gap in r²SCAN+rVV10 is typically 20 to 30% too narrow, by our tests."], "caution": "Some of these results are doubtful; see the notes after them.", "structure": {"cell": {"a": 13.762, "b": 3.805, "c": 11.176, "beta": 80.95}, "sites": [["Sb", "4i", 0.1284, 0, 0.4894], ["Sb", "4i", 0.2847, 0, 0.8319], ["S", "4i", 0.1342, 0, 1.0729], ["S", "4i", 0.2925, 0, 0.3682], ["S", "4i", 0.4263, 0, 0.6556]], "relaxed_in": "r²SCAN+rVV10", "starting_structure": "a guess, made by putting other elements into a known structure and scaling its cell"}, "values": {"host_band_gap_eV": 1.61, "stable_charges": null, "transition_levels": [{"charges": "0/-2", "above_valence_band_eV": null, "below_conduction_band_eV": null}]}, "ground_state": {"method": "r²SCAN+rVV10", "program": "our DFT code", "energy_above_hull_meV_per_atom": 50, "magnetic_order": "none"}, "notes_on_the_results": {"notes": ["VASP then ran HSE06 on two of the defect's structures and on the perfect cell, with the atoms held. Those are the states that were stable in r²SCAN or might become so, and the hybrid hasn't tested any other charge. The valence-band top is the perfect cell's highest level, moved by r²SCAN's step from its k-point to the true top, and the gap of 1.6 eV is HSE06's by our DFT code. These values leave out spin–orbit coupling, which narrows the ground state's gap by 0.04 eV.", "As the Fermi level rises through the gap, the defect's charge seems to go from 0 to −2. (0/−2) isn't settled: at a charge of −1, its hole might trap itself in so polar a crystal, and no distortion that would trap it was calculated. Whatever that state's energy, the charges 0 and −2 cross 1.37 eV above the valence-band top and 0.24 eV below the conduction-band bottom. The charge of 0 may not be stable at all, since the state at a charge of −1 may lie lower. No positive state was found to be stable in the gap.", "Counting from the valence-band top, the study from r²SCAN+rVV10's energies, in the same gap, has (0/−2) unsettled at 1.32 eV.", "At a charge of 0, it has 3 Sb at 2.03 to 2.32 Å, where S had 3 Sb at 2.44 to 2.81 Å, and lies 0.8 Å off the site. At a charge of −2, it has 3 Sb at 2.01 to 2.33 Å, where S had 3 Sb at 2.44 to 2.81 Å, and lies 1.0 Å off the site.", "The remaining notes are on the crystal's structure and ground state.", "The crystal's relaxation moved far from the starting structure.", "Started from a learned potential's guess instead, DFT relaxes the crystal into another form, with space group C2/m and 26.08 Å³ per atom, which is 12 meV per atom lower.", "The crystal lies 50 meV per atom above another structure of this formula, one from the Materials Project in space group Pnma."], "on_the_method": {"known_error": "This sort of defect wasn't checked systematically, but donors' levels deeper than 0.1 eV were 0.3 eV from measured ones on average, and anion vacancies' 0.5 eV."}}, "run_times": {"this_property": ["Our DFT code, r²SCAN single point, 2 runs (10 atoms): 7 s (36 k-points) and 14 s (144 k-points) on 4 vCPUs (AMD EPYC).", "Our DFT code, r²SCAN single point with band energies (10 atoms, 36 k-points, bands at 98 k-points): 6 s on 16 vCPUs (AMD EPYC).", "Our DFT code, r²SCAN single point with band energies, 2 runs (10 atoms, 36 k-points): 9 s (bands at 15 k-points) and 12 s (bands at 31 k-points) on 4 vCPUs (AMD EPYC).", "Our DFT code, HSE06 single point with band energies (10 atoms, 60 k-points, bands at 3 k-points): 2.5 min on 16 vCPUs (AMD EPYC).", "Our DFT code, r²SCAN single point with band energies (10 atoms, 96 k-points, bands at 4 k-points): 12 s on 4 vCPUs (Intel Xeon).", "Our DFT code, r²SCAN DFPT Γ-point phonons, permittivity and Born charges with their ground state (10 atoms, 96 k-points, further k-points of its own for the field's response): 47 s on 16 vCPUs (AMD EPYC).", "Our DFT code, r²SCAN DFPT Γ-point phonons with their ground state (10 atoms, 405 k-points): 82 s on 16 vCPUs (AMD EPYC).", "pydefect, finite-size charge corrections, 21 runs: 2 to 6 s each on 4 vCPUs (AMD EPYC), summing to 61 s.", "Its runs, timed or not, include those on the perfect crystal, and the semilocal search for the defect's structures."]}}